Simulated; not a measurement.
{"formula": "Y3RhAg", "space_group": "C2/m", "property": "optical response and colour of a metal", "method": {"name": "r²SCAN", "program": "dft", "known_error": "In our tests on 21 metals, its reflectance near 633 nm missed the measured one by 4 percentage points in the median, but by 19 to 28 in copper, TiN and AuAl₂, and in an earlier test by 38 in VN."}, "notes": ["The spectrum is that of independent particles, without local fields or spin–orbit coupling. The free electrons' damping isn't calculated, but taken as 0.1 eV. The transitions between bands are smeared by 0.1 eV, and their lifetimes, which would smooth peaks and dips, are left out.", "A reflectance is a flat surface's at normal incidence, and the colour is that of its mirror reflection in daylight. They and ε are means over polarisations. The film is free-standing and has that mean ε, and the sunlight is AM1.5G. The sphere is far smaller than the wavelength, and a value for a range is a mean over photon energy.", "r²SCAN puts the filled d bands of Ag too high, so any transitions from them begin too low, in a true metal by some tenths of an eV.", "The lowest plasmon is taken as the first energy at which ε₁ rises through zero with an ε₂ under 2, or under 5 if that zero is sharp. The strongest peak of energy loss can lie far higher. Over 8 eV ε₁ often grazes zero, so the plasmon can be many eV wide, and another zero could have counted. Its energy hasn't been tested against measurement."], "values": {"unscreened_plasma_energy_of_free_electrons_eV": 2.52, "least_unscreened_plasma_energy_over_polarisations_eV": 2.29, "polarisation_of_plasmon_and_onset": "in the direction in which the crystal conducts best", "lowest_plasmon_eV": 11.94, "interband_onset_eV": null, "reflectance_percent": {"450 nm": 44, "550 nm": 48, "633 nm": 53, "650 nm": 55}, "permittivity_at_633_nm": {"ε1": -3.4, "ε2": 14}, "interband_ε2": {"0.5 eV": 68, "0.75 eV": 47, "1 eV": 35, "1.25 eV": 29, "1.5 eV": 24, "2 eV": 13, "3 eV": 10, "5 eV": 6.0}, "plasmonic_quality_−ε1/ε2_at_633_nm": 0.25, "colour_CIELAB": {"L*": 75, "a*": 2, "b*": 5, "C*": 5}, "sunlight_absorbed_by_an_opaque_piece_percent": 44, "daylight_through_a_10_nm_film_percent": 34, "width_of_hyperbolic_range_eV": 0.0, "absorption_of_a_small_sphere_in_water_um2_per_um3": {"400 to 700 nm": 21, "700 to 1350 nm": 5.7}, "mean_interband_ε2_from_800_to_2500_nm": 38}, "structure": {"cell": {"a": 6.36, "b": 15.793, "c": 5.615, "beta": 119.14}, "sites": [["Y", "4g", 0, 0.193, 0], ["Y", "8j", 0.1885, 0.3926, 0.3629], ["Rh", "4h", 0, 0.2485, 0.5], ["Ag", "4i", 0.2287, 0, 0.0531]], "relaxed_in": "r²SCAN", "starting_structure": "a calculated one from the Alexandria database"}, "ground_state": {"method": "r²SCAN", "program": "dft", "energy_above_hull_meV_per_atom": 64, "magnetic_order": "none"}, "notes_on_the_results": {"notes": ["The free electrons' plasma energy is 2.52 eV (2.6 along b, 2.6 at 6° from c and 2.3 nearly perpendicular to the bc plane). The plasmon is given for light polarised in the direction in which the crystal conducts best. That polarisation's ε₁ first rises through zero at 2.40 eV, but with an ε₂ of 9.3 that is too damped to count as a plasmon. The lowest zero that is sharp, or has little loss, is the plasmon at 11.94 eV.", "For light polarised in the direction in which the crystal conducts best, the ε₂ of the transitions between bands is already over 1 at 0.3 eV, the lowest energy that is looked at, so no onset is given. A clear window, in which it stays under 1 just above the plasmon, is looked for only where the plasmon lies under 5 eV.", "At 633 nm, depending on the polarisation, the reflectance runs from 49 to 56%, a contrast of 7 points.", "The absorption of a small sphere of it in water has no strong, clear peak between 0.5 and 5 eV, but rises to 82 μm² per μm³ by 5 eV. The sphere's plasmon needs ε₁ near −3.5 and a small ε₂.", "From 2.40 eV to 3.52 eV, ε₁ is negative for one polarisation and positive for another, and that is the widest of several such stretches. But to count as hyperbolic it has to be larger in size than ε₂ in both, and no such range is 0.05 eV wide. Within that stretch it comes nearest at 3.04 eV, where ε is −3.5 + 9.2i at 13° from a and 3.5 + 11i along b."]}, "run_times": {"this_property": ["r²SCAN single point with independent-particle optics (10 atoms, 252 k-points, 179 bands, k·p interpolation between the k-points): 49 s on 16 vCPUs (AMD EPYC)."]}}